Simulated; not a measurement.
{"formula": "C5H4N2O5Pb", "space_group": "P2_1/c", "property": "effective masses", "method": {"name": "r²SCAN+rVV10 without spin–orbit coupling or phonons, as the bare bands' conductivity masses, averaged over each edge's carriers at 300 K", "program": "The DFT code and BoltzTraP2 26.3.1"}, "notes": ["A carrier's mass is the harmonic mean over directions.", "The distance to the next band is the least at one k-point, among the states within 0.1 eV of the edge.", "Spin–orbit coupling on its heavy atoms can change the masses markedly.", "Coordinates of k are in the reciprocal axes of the conventional cell.", "The remaining notes are on the crystal's structure and ground state.", "The gap in r²SCAN+rVV10 is typically 20 to 30% too narrow, by our tests."], "caution": "Some of these results are doubtful; see the notes after them.", "structure": {"cell": {"a": 6.974, "b": 15.581, "c": 6.724, "beta": 100.23}, "sites": [["Pb", "4e", 0.231, 0.0763, 0.4822], ["C", "4e", 0.2472, 0.2179, 0.1118], ["C", "4e", 0.3291, 0.6158, 0.1889], ["C", "4e", 0.3416, 0.6529, 0.6977], ["C", "4e", 0.3909, 0.7074, 0.2078], ["C", "4e", 0.4383, 0.2503, 0.2135], ["O", "4e", 0.0483, 0.057, 0.7926], ["O", "4e", 0.1316, 0.2278, 0.5138], ["O", "4e", 0.1567, 0.6019, 0.2107], ["O", "4e", 0.2097, 0.1394, 0.1232], ["O", "4e", 0.4466, 0.5588, 0.1512], ["N", "4e", 0.2545, 0.7294, 0.6557], ["N", "4e", 0.473, 0.163, 0.7205], ["H", "4e", 0.1028, 0.0885, 0.9178], ["H", "4e", 0.0998, -0.0016, 0.8082], ["H", "4e", 0.1094, 0.7405, 0.5934], ["H", "4e", 0.265, 0.5928, 0.6692]], "relaxed_in": "r²SCAN+rVV10", "starting_structure": "a measured one from the Crystallography Open Database"}, "values": {"electron_mass_mₑ": 4.5, "electron_masses_by_direction_mₑ": {"at 11° from the normal to the bc plane": 2.0, "at 11° from c": 9.9, "along b": 19}, "electron_density_of_states_mass_mₑ": 5.5, "effective_density_of_conduction_states_at_300_K_per_cm3": 3.2e+20, "conduction_bottom_at": "Γ", "distance_to_the_next_conduction_band_eV": 0.0, "hole_mass_mₑ": 6.0, "hole_masses_by_direction_mₑ": {"at 2° from a": 2.7, "at 2° from the normal to the ab plane": 14, "along b": 16}, "hole_density_of_states_mass_mₑ": 6.7, "effective_density_of_valence_states_at_300_K_per_cm3": 4.4e+20, "valence_top_at": "Γ", "distance_to_the_next_valence_band_eV": 0.0}, "ground_state": {"method": "r²SCAN+rVV10", "program": "dft", "energy_above_hull_meV_per_atom": 121, "magnetic_order": "none"}, "notes_on_the_results": {"notes": ["With spin–orbit coupling the valence top is at a point near k = (0, 0.33, 0), so the holes' masses may differ from these."], "on_the_method": {"known_error": "We have no test on bands as narrow as its electrons' and holes', whose masses depend strongly on the functional, and whose real carriers often hop as small polarons."}}, "run_times": {"this_property": ["r²SCAN+rVV10 single point with band energies, 6 runs (68 atoms, 16 k-points): from 20 s (bands at 1 k-point) to 2.8 min (bands at 320 k-points) on 16 vCPUs, summing to 6.2 min.", "BoltzTraP2, band interpolation and Boltzmann transport (68 atoms, 10 bands, 283 irreducible k-points): 5 s on 4 vCPUs (AMD EPYC).", "Together these used 1.7 vCPU-hours."]}}